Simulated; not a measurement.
{"material": "amorphous Al₆₂Hf₃₈ oxynitride with 12% N", "family": "amorphous high-κ oxides", "design": {"base": "Hf", "second": "Al", "second_percent": 62, "third": null, "third_percent": 0, "fourth": null, "fourth_percent": 0, "nitrogen": 12}, "nominal_atomic_percent": {"Al": 23.9, "Hf": 14.65, "N": 7.37, "O": 54.08}, "method": "One cell of this glass, which learned potentials quenched from the melt and DFT then relaxed. One cell's values scatter about the glass's. Springs kept the hot anions from pairing. So fast a quench leaves more disorder than a real glass has, and the composition may really crystallise or unmix. VASP then calculated the cells in r²SCAN+rVV10 at one k-point, without spin. A cell counts as relaxed if no force is over 0.15 eV/Å. A learned potential proposes how the ions follow a strain or a field, and directions in which it slides are pinned. That can leave one cell's modulus a fifth too high. The moduli are Voigt's averages, an upper bound. Neighbours are counted within 1.32 times the cation's usual distance to its three nearest anions, and their means are over the cations. The mean bond length averages each kind of bond's median. The formation energy is from the elements' crystals and molecules, whose runs had their own cutoff and k-meshes, with no correction. The electrons' responses are plain r²SCAN's. The spectrum is of independent electrons on a finer mesh, with the empty bands raised by HSE06's shift. Tauc's line is fitted where α is 30,000 to 200,000 per cm, and no gap is given where it ends well below the cells' lowest transitions. The index is at 633 nm, from ε∞ in a finite field, with that spectrum's dispersion.", "check_against_measurements": {"summary": "Against measurements on dense films and bulk glasses of oxides and oxynitrides, this method's mean error, and its root-mean-square error in a change, were: density 1% low and 5% (45 cases); Young's modulus 18% low and 21% (29 cases); index 1% high and 3% (34 cases); dielectric constant κ 3% low and 37% (76 cases); Tauc gap 13% low and 23% (31 cases, and 1 with no value). Over amorphous materials of all sorts, they were 1% high and 2% for 50 bond lengths, and 1% high and 13% for 53 coordination numbers. No formation energy or thermal conductivity was compared.", "properties": {"density": {"bar": "met", "least_change_taken_as_resolved": "12%"}, "Young's modulus": {"bar": "missed, with an error in a change of 21% (23% among films), against a bar of 11% and 64% for predicting no change", "least_change_taken_as_resolved": "26%"}, "refractive index": {"bar": "missed, with an error in a change of 4.1% among films, against a bar of 3.5% and 19% for predicting no change", "least_change_taken_as_resolved": "7%"}, "dielectric constant κ": {"bar": "missed, with an error in a change of 37% (45% among films), against a bar of 15% and 90% for predicting no change", "least_change_taken_as_resolved": "57%"}, "Tauc gap": {"bar": "missed, with an error in a change of 23%, against a bar of 9% and 39% for predicting no change", "least_change_taken_as_resolved": "26%"}, "mean bond length": {"bar": "missed, with an error in a change of 2.7% among films, against a bar of 2% and 22% for predicting no change", "least_change_taken_as_resolved": "4%"}, "mean coordination number": {"bar": "missed, with an error in a change of 13% (15% among films), against a bar of 10% and 69% for predicting no change", "least_change_taken_as_resolved": "17%"}}}, "atoms_in_the_cell": {"Al": 23, "Hf": 14, "N": 7, "O": 52}, "density_g_per_cm3": 6.397, "youngs_modulus_gpa": 151.947, "mean_coordination": 5.297, "mean_bond_length_angstrom": 1.958, "formation_energy_ev_per_atom": -3.166, "static_dielectric_constant": 15.29, "refractive_index": 1.969, "tauc_gap_ev": 4.798, "bulk_modulus_gpa": 120.77, "shear_modulus_gpa": 58.88, "electronic_dielectric_constant": 3.774, "hse06_gap_between_levels_at_gamma_ev": 4.834, "failures": [], "structure_from_the_learned_potential": {"cubic_cell_side_angstrom": 10.19, "positions_angstrom": {"Al": [[10.004, 3.947, 1.264], [8.562, 9.081, 3.039], [6.462, 7.172, 2.946], [1.188, 8.608, 2.964], [9.574, 2.431, 8.562], [8.451, 2.288, 5.955], [6.646, 3.934, 7.831], [1.314, 2.73, 6.408], [1.661, 0.144, 7.72], [1.531, 6.343, 5.146], [6.83, 1.621, 9.677], [5.72, 10.049, 3.229], [4.806, 9.487, 8.36], [9.623, 4.988, 7.143], [3.159, 9.393, 1.01], [8.932, 6.531, 2.019], [3.667, 4.722, 6.915], [2.834, 3.785, 3.969], [8.477, 7.068, 5.441], [7.552, 9.108, 0.065], [0.477, 9.221, 5.715], [7.745, 5.993, 9.511], [9.868, 4.291, 4.301]], "Hf": [[1.847, 4.785, 9.381], [7.974, 2.111, 2.288], [3.675, 2.344, 8.98], [7.606, 9.269, 7.271], [4.034, 0.614, 5.712], [5.673, 4.087, 4.735], [4.843, 6.786, 9.417], [2.895, 5.972, 1.876], [0.475, 7.745, 9.235], [0.819, 1.471, 3.873], [0.885, 0.965, 0.536], [4.037, 2.066, 1.881], [4.896, 7.457, 5.655], [5.952, 4.407, 1.427]], "N": [[2.457, 3.384, 7.726], [2.846, 1.219, 0.373], [9.803, 3.167, 6.942], [4.322, 4.061, 2.812], [1.524, 0.81, 5.941], [9.815, 5.746, 5.479], [1.206, 3.417, 4.716]], "O": [[2.07, 6.67, 0.003], [5.603, 8.427, 3.836], [6.052, 2.227, 1.061], [7.012, 3.243, 6.096], [1.419, 9.231, 0.017], [9.903, 8.077, 2.15], [8.389, 0.686, 6.58], [3.08, 6.183, 6.026], [9.675, 5.045, 2.713], [3.616, 5.447, 8.582], [1.54, 4.565, 1.237], [6.797, 7.5, 9.456], [6.931, 7.581, 6.21], [8.233, 3.664, 1.006], [5.44, 4.966, 6.798], [3.846, 3.487, 5.458], [3.427, 0.444, 7.93], [9.021, 2.56, 4.255], [8.077, 5.263, 7.916], [3.882, 3.622, 0.308], [5.633, 10.051, 6.75], [4.529, 0.023, 1.943], [9.195, 8.422, 6.262], [2.679, 7.997, 2.191], [2.703, 2.014, 3.349], [4.784, 6.302, 1.248], [1.244, 7.999, 4.645], [0.593, 5.845, 8.193], [0.323, 3.242, 9.828], [8.19, 0.737, 0.554], [5.722, 6.037, 4.266], [1.441, 0.064, 2.364], [8.15, 7.412, 3.748], [8.87, 8.821, 9.005], [2.226, 5.581, 3.704], [4.177, 8.715, 9.897], [9.265, 6.35, 0.202], [4.726, 7.842, 7.659], [7.213, 5.954, 1.879], [1.177, 8.683, 7.481], [7.451, 0.327, 3.226], [6.849, 3.52, 3.199], [6.245, 4.967, 9.572], [7.336, 8.515, 1.722], [3.625, 9.018, 5.302], [5.539, 2.467, 8.465], [9.868, 9.878, 4.116], [7.867, 2.637, 8.7], [0.459, 1.001, 8.688], [6.423, 10.085, 9.133], [10.157, 2.21, 2.034], [5.113, 1.231, 4.188]]}}, "structure_relaxed_by_dft": {"cubic_cell_side_angstrom": 10.168, "positions_angstrom": {"Al": [[9.97, 3.952, 1.254], [8.526, 9.054, 3.03], [6.403, 7.153, 2.875], [1.184, 8.588, 2.959], [9.555, 2.413, 8.542], [8.433, 2.277, 5.958], [6.64, 3.943, 7.819], [1.316, 2.713, 6.395], [1.662, 0.121, 7.714], [1.519, 6.334, 5.138], [6.827, 1.623, 9.652], [5.689, 10.029, 3.227], [4.798, 9.469, 8.338], [9.606, 4.986, 7.139], [3.135, 9.382, 1.008], [8.926, 6.513, 2.03], [3.665, 4.699, 6.896], [2.826, 3.78, 3.957], [8.432, 7.043, 5.42], [7.538, 9.083, 0.062], [0.466, 9.202, 5.704], [7.725, 5.986, 9.511], [9.84, 4.274, 4.299]], "Hf": [[1.87, 4.759, 9.375], [7.963, 2.104, 2.294], [3.673, 2.333, 8.96], [7.586, 9.236, 7.264], [4.022, 0.629, 5.71], [5.653, 4.063, 4.718], [4.801, 6.788, 9.403], [2.92, 5.953, 1.886], [0.496, 7.714, 9.219], [0.804, 1.466, 3.866], [0.862, 0.968, 0.54], [4.022, 2.063, 1.881], [4.883, 7.423, 5.632], [5.967, 4.4, 1.415]], "N": [[2.457, 3.37, 7.708], [2.831, 1.218, 0.368], [9.786, 3.166, 6.927], [4.313, 4.067, 2.804], [1.511, 0.798, 5.932], [9.785, 5.736, 5.467], [1.204, 3.414, 4.714]], "O": [[2.159, 6.65, 10.155], [5.583, 8.404, 3.822], [6.041, 2.214, 1.057], [7.004, 3.241, 6.086], [1.419, 9.203, 0.02], [9.876, 8.064, 2.135], [8.389, 0.684, 6.6], [3.072, 6.158, 6.006], [9.637, 5.019, 2.717], [3.633, 5.417, 8.546], [1.515, 4.587, 1.245], [6.773, 7.492, 9.435], [6.898, 7.557, 6.2], [8.197, 3.657, 0.995], [5.434, 4.968, 6.753], [3.833, 3.452, 5.452], [3.423, 0.445, 7.912], [9.007, 2.536, 4.259], [8.06, 5.268, 7.906], [3.833, 3.636, 0.306], [5.631, 10.043, 6.737], [4.496, 0.023, 1.949], [9.159, 8.401, 6.235], [2.67, 7.977, 2.188], [2.675, 2.028, 3.325], [4.828, 6.336, 1.287], [1.24, 7.987, 4.636], [0.611, 5.823, 8.181], [0.333, 3.21, 9.816], [8.207, 0.731, 0.547], [5.72, 6.016, 4.235], [1.428, 0.066, 2.36], [8.116, 7.381, 3.721], [8.868, 8.775, 8.996], [2.201, 5.571, 3.693], [4.167, 8.724, 9.874], [9.272, 6.314, 0.207], [4.701, 7.827, 7.64], [7.224, 5.946, 1.83], [1.175, 8.642, 7.462], [7.422, 0.327, 3.222], [6.851, 3.527, 3.192], [6.223, 4.957, 9.54], [7.294, 8.504, 1.712], [3.624, 9.009, 5.291], [5.536, 2.47, 8.448], [9.834, 9.853, 4.098], [7.858, 2.652, 8.689], [0.459, 0.984, 8.664], [6.415, 10.068, 9.12], [10.123, 2.217, 2.036], [5.099, 1.254, 4.168]]}}, "run_times": ["melt and quench on the learned potential PET-MAD-S 1.6 (with VASP's single points, to correct its pressure), 6 runs (96 to 101 atoms): 5,642 to 6,851 s each on 4 vCPUs (AMD EPYC).", "r²SCAN+rVV10 relaxation in VASP, 6 runs (96 to 101 atoms): 237 to 784 s each on 16 vCPUs (AMD EPYC, Intel Xeon).", "r²SCAN response to a field in VASP, 4 runs (96 to 101 atoms): 1,113 to 1,369 s each on 16 vCPUs (AMD EPYC).", "r²SCAN+rVV10 force constants in VASP, 4 runs (96 to 101 atoms): 445 to 787 s each on 16 vCPUs (AMD EPYC, Intel Xeon).", "r²SCAN+rVV10 elastic constants in VASP, 6 runs (96 to 101 atoms): 666 to 999 s each on 16 vCPUs (AMD EPYC, Intel Xeon).", "HSE06 levels in VASP, 4 runs (96 to 101 atoms): 97 to 173 s each on 16 vCPUs (AMD EPYC, Intel Xeon).", "r²SCAN optical spectrum in VASP, 4 runs (96 to 101 atoms): 537 to 789 s each on 16 vCPUs (AMD EPYC, Intel Xeon)."]}